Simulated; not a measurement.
{"material": "amorphous Zn₀.₉Al₀.₁O₁.₀₅ on GaN", "family": "amorphous insulators on GaN and silicon carbide", "design": {"channel": "GaN", "host": "Zn", "guest": "Al", "share": 0.1, "nitrogen": 0}, "what": "one periodic stack of amorphous Zn₀.₉Al₀.₁O₁.₀₅ and GaN(0001), with two interfaces", "formula": "Al8Ga120Zn67H18N120O88", "method": "Quenched from the melt with the learned potential PET-MAD, and partly relaxed in r²SCAN with the channel's inner planes held. The barriers use this stack's line-up, HSE06 edges for the channel, and dielectric-dependent PBE0 edges for the vibrating glass. The channel is two mirrored halves, whose backs are capped with hydrogen and face each other across a gap.", "check_against_measurements": {"summary": "Barriers for holes were compared with 18 photoemission values from three groups, mostly of simple oxides on GaN. A change of insulator within one group's values was 0.63 eV off, against 1.03 eV for predicting no change, but among the metal oxides alone it was hardly better than predicting no change. Barriers for electrons failed the same check (1.6 eV off, no better than no change), and oxynitrides, the interface's own dipole and the other properties are unchecked.", "properties": {"barrier for holes": {"bar": "missed, with an error in a change of 0.63 eV, where 0.5 was allowed and predicting no change gives 1.03", "least_change_taken_as_resolved": "0.65 eV"}}, "failed": {"barrier for electrons": "an error in a change of 1.63 eV, against a bar of 0.50 and 1.60 for predicting no change"}}, "known_limit": "Against 12 measured cases on GaN and SiC, ten of this method's conduction edges were within about 0.8 eV, as often high as low. MgO's was about 3 eV too low, and that of an oxide of Al and Ti 1.5 eV too high. So a change in the barrier for electrons between insulators was no better than predicting none.", "caveats": ["By our own rule, a cell is partly crystallised if its cations' strongest Bragg peak is over half a perfect crystal's. Glassy ones have 0.15 to 0.4 of it, and some lie between.", "The hybrid's gaps of these glasses can miss those of real films by about 2 eV either way. Silica's is 9.9 eV against a measured 8.9 (Afanas'ev and Stesmans, 2000), and MgO's barriers on GaN are 2.3 eV for holes and 0.1 for electrons, against a measured 1.2 and 2.8 (Supardan and colleagues, 2019)."], "against_photoemission": "This very pair wasn't compared. In the check's ZnO on GaN, the barrier for holes is 0.71 eV below one group's measured value. This design may miss by another amount.", "quench_ps": 14.7, "partly_crystallised": false, "strongest_bragg_peak_of_the_cations": 0.404, "barriers_ev": {"electrons": -0.162, "holes": 0.348}, "r2scan_gap_at_one_k_point_ev": 1.784, "largest_force_left_ev_angstrom": 0.028, "structure_from_learned_potential": {"lattice_angstrom": [[9.567, 5.524, 0.0], [-9.567, 5.524, 0.0], [0.0, 0.0, 49.731]], "sites_fractional": [["Ga", 0.9977, 0.5009, 0.5637], ["Ga", 0.1649, 0.8338, 0.5631], ["Ga", 0.9974, 0.0006, 0.564], ["Ga", 0.1632, 0.334, 0.5618], ["Ga", 0.3301, 0.6671, 0.5642], ["Ga", 0.3299, 0.1691, 0.5621], ["Ga", 0.4919, 0.4952, 0.5652], ["Ga", 0.663, 0.8311, 0.5641], ["Ga", 0.4969, 0.0008, 0.5635], ["Ga", 0.6644, 0.3336, 0.5642], ["Ga", 0.8287, 0.6641, 0.5638], ["Ga", 0.829, 0.1657, 0.5635], ["N", 0.1638, 0.6671, 0.5511], ["N", 0.3309, 0.0012, 0.5509], ["N", 0.1624, 0.1657, 0.5502], ["N", 0.3316, 0.502, 0.5509], ["N", 0.4981, 0.8345, 0.5516], ["N", 0.4984, 0.3343, 0.5511], ["N", 0.6604, 0.6626, 0.5521], ["N", 0.8289, 0.9985, 0.5513], ["N", 0.6632, 0.166, 0.5512], ["N", 0.8313, 0.4999, 0.5511], ["N", 0.9965, 0.8317, 0.5514], ["N", 0.9951, 0.333, 0.551], ["Ga", 0.1664, 0.6666, 0.5118], ["Ga", 0.3332, 0.0001, 0.5116], ["Ga", 0.1658, 0.1661, 0.5113], ["Ga", 0.334, 0.5008, 0.5118], ["Ga", 0.4999, 0.8335, 0.5121], ["Ga", 0.5004, 0.3341, 0.5119], ["Ga", 0.6656, 0.6658, 0.5123], ["Ga", 0.8328, 0.9997, 0.512], ["Ga", 0.6663, 0.1667, 0.5119], ["Ga", 0.8332, 0.5, 0.5119], ["Ga", 0.9995, 0.833, 0.512], ["Ga", 0.9991, 0.3333, 0.5117], ["N", 0.0, 0.5, 0.4991], ["N", 0.1667, 0.8333, 0.4991], ["N", 0.0, 0.0, 0.4991], ["N", 0.1667, 0.3333, 0.4991], ["N", 0.3333, 0.6667, 0.4991], ["N", 0.3333, 0.1667, 0.4991], ["N", 0.5, 0.5, 0.4991], ["N", 0.6667, 0.8333, 0.4991], ["N", 0.5, 0.0, 0.4991], ["N", 0.6667, 0.3333, 0.4991], ["N", 0.8333, 0.6667, 0.4991], ["N", 0.8333, 0.1667, 0.4991], ["Ga", 0.0, 0.5, 0.4597], ["Ga", 0.1667, 0.8333, 0.4597], ["Ga", 0.0, 0.0, 0.4597], ["Ga", 0.1667, 0.3333, 0.4597], ["Ga", 0.3333, 0.6667, 0.4597], ["Ga", 0.3333, 0.1667, 0.4597], ["Ga", 0.5, 0.5, 0.4597], ["Ga", 0.6667, 0.8333, 0.4597], ["Ga", 0.5, 0.0, 0.4597], ["Ga", 0.6667, 0.3333, 0.4597], ["Ga", 0.8333, 0.6667, 0.4597], ["Ga", 0.8333, 0.1667, 0.4597], ["N", 0.1667, 0.6667, 0.4469], ["N", 0.3333, 1.0, 0.4469], ["N", 0.1667, 0.1667, 0.4469], ["N", 0.3333, 0.5, 0.4469], ["N", 0.5, 0.8333, 0.4469], ["N", 0.5, 0.3333, 0.4469], ["N", 0.6667, 0.6667, 0.4469], ["N", 0.8333, 1.0, 0.4469], ["N", 0.6667, 0.1667, 0.4469], ["N", 0.8333, 0.5, 0.4469], ["N", 0.0, 0.8333, 0.4469], ["N", 1.0, 0.3333, 0.4469], ["Ga", 0.1667, 0.6667, 0.4075], ["Ga", 0.3333, 1.0, 0.4075], ["Ga", 0.1667, 0.1667, 0.4075], ["Ga", 0.3333, 0.5, 0.4075], ["Ga", 0.5, 0.8333, 0.4075], ["Ga", 0.5, 0.3333, 0.4075], ["Ga", 0.6667, 0.6667, 0.4075], ["Ga", 0.8333, 1.0, 0.4075], ["Ga", 0.6667, 0.1667, 0.4075], ["Ga", 0.8333, 0.5, 0.4075], ["Ga", 0.0, 0.8333, 0.4075], ["Ga", 1.0, 0.3333, 0.4075], ["N", 0.0, 0.5, 0.3946], ["N", 0.1667, 0.8333, 0.3946], ["N", 0.0, 0.0, 0.3946], ["N", 0.1667, 0.3333, 0.3946], ["N", 0.3333, 0.6667, 0.3946], ["N", 0.3333, 0.1667, 0.3946], ["N", 0.5, 0.5, 0.3946], ["N", 0.6667, 0.8333, 0.3946], ["N", 0.5, 0.0, 0.3946], ["N", 0.6667, 0.3333, 0.3946], ["N", 0.8333, 0.6667, 0.3946], ["N", 0.8333, 0.1667, 0.3946], ["Ga", 0.0, 0.5, 0.3553], ["Ga", 0.1667, 0.8333, 0.3553], ["Ga", 0.0, 0.0, 0.3553], ["Ga", 0.1667, 0.3333, 0.3553], ["Ga", 0.3333, 0.6667, 0.3553], ["Ga", 0.3333, 0.1667, 0.3553], ["Ga", 0.5, 0.5, 0.3553], ["Ga", 0.6667, 0.8333, 0.3553], ["Ga", 0.5, 0.0, 0.3553], ["Ga", 0.6667, 0.3333, 0.3553], ["Ga", 0.8333, 0.6667, 0.3553], ["Ga", 0.8333, 0.1667, 0.3553], ["N", 0.1667, 0.6667, 0.3424], ["N", 0.3333, 1.0, 0.3424], ["N", 0.1667, 0.1667, 0.3424], ["N", 0.3333, 0.5, 0.3424], ["N", 0.5, 0.8333, 0.3424], ["N", 0.5, 0.3333, 0.3424], ["N", 0.6667, 0.6667, 0.3424], ["N", 0.8333, 1.0, 0.3424], ["N", 0.6667, 0.1667, 0.3424], ["N", 0.8333, 0.5, 0.3424], ["N", 0.0, 0.8333, 0.3424], ["N", 1.0, 0.3333, 0.3424], ["H", 0.3333, 1.0, 0.3219], ["H", 0.1667, 0.1667, 0.3219], ["H", 0.3333, 0.5, 0.3219], ["H", 0.5, 0.8333, 0.3219], ["H", 0.6667, 0.6667, 0.3219], ["H", 0.6667, 0.1667, 0.3219], ["H", 0.8333, 0.5, 0.3219], ["H", 0.0, 0.8333, 0.3219], ["H", 1.0, 0.3333, 0.3219], ["Ga", 0.004, 0.503, 0.0012], ["Ga", 0.1686, 0.8347, 0.9986], ["Ga", 0.0034, 0.0033, 0.9988], ["Ga", 0.171, 0.3363, 0.0013], ["Ga", 0.3361, 0.6708, 0.0014], ["Ga", 0.3382, 0.1711, 0.9994], ["Ga", 0.5078, 0.5078, 0.0017], ["Ga", 0.6709, 0.8391, 0.9994], ["Ga", 0.4998, 0.9989, 0.9989], ["Ga", 0.6752, 0.3354, 0.9997], ["Ga", 0.8373, 0.6693, 0.0005], ["Ga", 0.8387, 0.1695, 0.0007], ["N", 0.169, 0.67, 0.0135], ["N", 0.3351, 0.0022, 0.0119], ["N", 0.1706, 0.1694, 0.0128], ["N", 0.3372, 0.5032, 0.0131], ["N", 0.504, 0.8369, 0.0131], ["N", 0.5069, 0.3377, 0.0126], ["N", 0.6727, 0.6739, 0.0135], ["N", 0.838, 0.0038, 0.0129], ["N", 0.6683, 0.1647, 0.0122], ["N", 0.8369, 0.5017, 0.0134], ["N", 0.0053, 0.8381, 0.0123], ["N", 0.0036, 0.3354, 0.0135], ["Ga", 0.1669, 0.6675, 0.0524], ["Ga", 0.3334, 0.0, 0.0516], ["Ga", 0.167, 0.1664, 0.052], ["Ga", 0.3338, 0.5005, 0.0525], ["Ga", 0.5012, 0.8344, 0.0522], ["Ga", 0.5009, 0.3335, 0.052], ["Ga", 0.6679, 0.6682, 0.0524], ["Ga", 0.8341, 0.0002, 0.052], ["Ga", 0.6665, 0.166, 0.0518], ["Ga", 0.8334, 0.5001, 0.0523], ["Ga", 0.0013, 0.8344, 0.0517], ["Ga", 0.0003, 0.3335, 0.0526], ["N", 0.0, 0.5, 0.0651], ["N", 0.1667, 0.8333, 0.0651], ["N", 0.0, 0.0, 0.0651], ["N", 0.1667, 0.3333, 0.0651], ["N", 0.3333, 0.6667, 0.0651], ["N", 0.3333, 0.1667, 0.0651], ["N", 0.5, 0.5, 0.0651], ["N", 0.6667, 0.8333, 0.0651], ["N", 0.5, 0.0, 0.0651], ["N", 0.6667, 0.3333, 0.0651], ["N", 0.8333, 0.6667, 0.0651], ["N", 0.8333, 0.1667, 0.0651], ["Ga", 0.0, 0.5, 0.1044], ["Ga", 0.1667, 0.8333, 0.1044], ["Ga", 0.0, 0.0, 0.1044], ["Ga", 0.1667, 0.3333, 0.1044], ["Ga", 0.3333, 0.6667, 0.1044], ["Ga", 0.3333, 0.1667, 0.1044], ["Ga", 0.5, 0.5, 0.1044], ["Ga", 0.6667, 0.8333, 0.1044], ["Ga", 0.5, 0.0, 0.1044], ["Ga", 0.6667, 0.3333, 0.1044], ["Ga", 0.8333, 0.6667, 0.1044], ["Ga", 0.8333, 0.1667, 0.1044], ["N", 0.1667, 0.6667, 0.1173], ["N", 0.3333, 1.0, 0.1173], ["N", 0.1667, 0.1667, 0.1173], ["N", 0.3333, 0.5, 0.1173], ["N", 0.5, 0.8333, 0.1173], ["N", 0.5, 0.3333, 0.1173], ["N", 0.6667, 0.6667, 0.1173], ["N", 0.8333, 1.0, 0.1173], ["N", 0.6667, 0.1667, 0.1173], ["N", 0.8333, 0.5, 0.1173], ["N", 0.0, 0.8333, 0.1173], ["N", 1.0, 0.3333, 0.1173], ["Ga", 0.1667, 0.6667, 0.1567], ["Ga", 0.3333, 1.0, 0.1567], ["Ga", 0.1667, 0.1667, 0.1567], ["Ga", 0.3333, 0.5, 0.1567], ["Ga", 0.5, 0.8333, 0.1567], ["Ga", 0.5, 0.3333, 0.1567], ["Ga", 0.6667, 0.6667, 0.1567], ["Ga", 0.8333, 1.0, 0.1567], ["Ga", 0.6667, 0.1667, 0.1567], ["Ga", 0.8333, 0.5, 0.1567], ["Ga", 0.0, 0.8333, 0.1567], ["Ga", 1.0, 0.3333, 0.1567], ["N", 0.0, 0.5, 0.1695], ["N", 0.1667, 0.8333, 0.1695], ["N", 0.0, 0.0, 0.1695], ["N", 0.1667, 0.3333, 0.1695], ["N", 0.3333, 0.6667, 0.1695], ["N", 0.3333, 0.1667, 0.1695], ["N", 0.5, 0.5, 0.1695], ["N", 0.6667, 0.8333, 0.1695], ["N", 0.5, 0.0, 0.1695], ["N", 0.6667, 0.3333, 0.1695], ["N", 0.8333, 0.6667, 0.1695], ["N", 0.8333, 0.1667, 0.1695], ["Ga", 0.0, 0.5, 0.2089], ["Ga", 0.1667, 0.8333, 0.2089], ["Ga", 0.0, 0.0, 0.2089], ["Ga", 0.1667, 0.3333, 0.2089], ["Ga", 0.3333, 0.6667, 0.2089], ["Ga", 0.3333, 0.1667, 0.2089], ["Ga", 0.5, 0.5, 0.2089], ["Ga", 0.6667, 0.8333, 0.2089], ["Ga", 0.5, 0.0, 0.2089], ["Ga", 0.6667, 0.3333, 0.2089], ["Ga", 0.8333, 0.6667, 0.2089], ["Ga", 0.8333, 0.1667, 0.2089], ["N", 0.1667, 0.6667, 0.2218], ["N", 0.3333, 1.0, 0.2218], ["N", 0.1667, 0.1667, 0.2218], ["N", 0.3333, 0.5, 0.2218], ["N", 0.5, 0.8333, 0.2218], ["N", 0.5, 0.3333, 0.2218], ["N", 0.6667, 0.6667, 0.2218], ["N", 0.8333, 1.0, 0.2218], ["N", 0.6667, 0.1667, 0.2218], ["N", 0.8333, 0.5, 0.2218], ["N", 0.0, 0.8333, 0.2218], ["N", 1.0, 0.3333, 0.2218], ["H", 0.3333, 1.0, 0.2423], ["H", 0.1667, 0.1667, 0.2423], ["H", 0.3333, 0.5, 0.2423], ["H", 0.5, 0.8333, 0.2423], ["H", 0.6667, 0.6667, 0.2423], ["H", 0.6667, 0.1667, 0.2423], ["H", 0.8333, 0.5, 0.2423], ["H", 0.0, 0.8333, 0.2423], ["H", 1.0, 0.3333, 0.2423], ["O", 0.5515, 0.0986, 0.849], ["Zn", 0.1792, 0.3975, 0.6676], ["O", 0.8219, 0.6564, 0.6018], ["Zn", 0.5482, 0.9849, 0.773], ["Al", 0.7262, 0.8749, 0.8905], ["Zn", 0.2316, 0.8897, 0.8971], ["O", 0.0095, 0.0269, 0.962], ["O", 0.8695, 0.3026, 0.7595], ["Al", 0.8954, 0.2211, 0.8941], ["Zn", 0.1779, 0.8609, 0.6697], ["O", 0.1464, 0.0507, 0.6877], ["O", 0.3697, 0.4535, 0.8097], ["O", 0.2073, 0.7318, 0.7462], ["O", 0.6707, 0.3166, 0.9625], ["Zn", 0.8546, 0.4475, 0.7789], ["O", 0.6809, 0.6749, 0.6559], ["O", 0.2394, 0.1175, 0.7862], ["Zn", 0.6577, 0.1456, 0.9474], ["O", 0.5601, 0.6703, 0.7608], ["Zn", 0.3264, 0.364, 0.7526], ["O", 0.6891, 0.8529, 0.9625], ["O", 0.3226, 0.1701, 0.6001], ["Zn", 0.1061, 0.089, 0.88], ["Zn", 0.005, 0.304, 0.7301], ["Zn", 0.3856, 0.1156, 0.8558], ["O", 0.5027, 0.0763, 0.7432], ["Zn", 0.8381, 0.1831, 0.6708], ["O", 0.7025, 0.6491, 0.8067], ["Zn", 0.6734, 0.3419, 0.6739], ["O", 0.8726, 0.6075, 0.7598], ["O", 0.34, 0.8948, 0.6915], ["Zn", 0.4878, 0.0132, 0.6673], ["Zn", 0.0396, 0.013, 0.772], ["Zn", 0.3951, 0.1552, 0.76], ["Zn", 0.8747, 0.1609, 0.7839], ["O", 0.5191, 0.5264, 0.9639], ["Zn", 0.9934, 0.6496, 0.9475], ["O", 0.7888, 0.8481, 0.8596], ["Zn", 0.7061, 0.2163, 0.7326], ["O", 0.3816, 0.535, 0.9121], ["O", 0.3432, 0.6821, 0.9643], ["Zn", 0.5002, 0.3452, 0.7171], ["O", 0.0951, 0.9307, 0.7424], ["Zn", 0.0073, 0.3275, 0.616], ["O", 0.1771, 0.8118, 0.9614], ["Zn", 0.2027, 0.3859, 0.8941], ["O", 0.1784, 0.8575, 0.6011], ["O", 0.4945, 0.3646, 0.7626], ["O", 0.6554, 0.8204, 0.6021], ["O", 0.9365, 0.6512, 0.7024], ["O", 0.7263, 0.2069, 0.9097], ["Zn", 0.3959, 0.4266, 0.8502], ["O", 0.8802, 0.9166, 0.7939], ["Zn", 0.8481, 0.6745, 0.6702], ["O", 0.3119, 0.5455, 0.8624], ["O", 0.026, 0.3456, 0.9159], ["Al", 0.334, 0.8211, 0.9487], ["O", 0.4029, 0.072, 0.8947], ["O", 0.4217, 0.7198, 0.7172], ["Zn", 0.244, 0.9759, 0.8073], ["Zn", 0.6769, 0.8153, 0.7846], ["O", 0.8435, 0.0159, 0.6549], ["Zn", 0.5449, 0.5187, 0.7868], ["O", 0.4681, 0.4713, 0.603], ["O", 0.4935, 0.3355, 0.6756], ["O", 0.5656, 0.8715, 0.8863], ["O", 0.726, 0.7332, 0.909], ["Zn", 0.5101, 0.5216, 0.6742], ["Zn", 0.2328, 0.5827, 0.7292], ["O", 0.7166, 0.9967, 0.7641], ["O", 0.3337, 0.0303, 0.6473], ["Zn", 0.3873, 0.6942, 0.8916], ["O", 0.015, 0.1208, 0.7366], ["O", 0.5716, 0.388, 0.9154], ["O", 0.304, 0.7867, 0.9138], ["O", 0.8257, 0.1626, 0.6015], ["Zn", 0.0404, 0.7403, 0.7353], ["Zn", 0.4567, 0.9195, 0.8294], ["O", 0.1671, 0.3516, 0.963], ["O", 0.0048, 0.4912, 0.9641], ["O", 0.345, 0.1987, 0.9626], ["Zn", 0.8253, 0.994, 0.616], ["O", 0.4817, 0.0124, 0.6016], ["Zn", 0.5683, 0.0497, 0.8884], ["Zn", 0.5561, 0.5436, 0.8998], ["Zn", 0.897, 0.725, 0.894], ["Zn", 0.3162, 0.1793, 0.6671], ["Zn", 0.8447, 0.0114, 0.9453], ["O", 0.8391, 0.0392, 0.9061], ["O", 0.0672, 0.2579, 0.8035], ["Zn", 0.8854, 0.7319, 0.7911], ["O", 0.7982, 0.1124, 0.8203], ["O", 0.0759, 0.9011, 0.8841], ["O", 0.0034, 0.5023, 0.6016], ["Al", 0.3281, 0.0197, 0.6126], ["O", 0.5484, 0.8153, 0.8183], ["O", 0.1671, 0.679, 0.6579], ["O", 0.9809, 0.9856, 0.6006], ["Zn", 0.7253, 0.6545, 0.8447], ["Zn", 0.2066, 0.7417, 0.7852], ["Zn", 0.4885, 0.8135, 0.6193], ["O", 0.8347, 0.497, 0.6565], ["O", 0.3606, 0.5525, 0.6663], ["Zn", 0.3769, 0.8834, 0.7282], ["Zn", 0.7546, 0.9295, 0.83], ["O", 0.2849, 0.2113, 0.8493], ["Zn", 0.3778, 0.6359, 0.827], ["O", 0.2761, 0.9143, 0.8436], ["Zn", 0.7187, 0.2261, 0.8323], ["O", 0.3876, 0.9347, 0.7927], ["O", 0.9013, 0.6516, 0.8563], ["Zn", 0.9919, 0.829, 0.6147], ["O", 0.307, 0.2113, 0.7283], ["Zn", 0.0037, 0.526, 0.6785], ["Zn", 0.3502, 0.5251, 0.9497], ["Zn", 0.6621, 0.1724, 0.6179], ["Zn", 0.2364, 0.2451, 0.8127], ["Zn", 0.1741, 0.1751, 0.947], ["Zn", 0.8308, 0.4919, 0.6182], ["O", 0.3274, 0.6853, 0.6007], ["O", 0.6616, 0.1737, 0.6568], ["O", 0.1985, 0.4244, 0.7525], ["O", 0.0391, 0.2161, 0.8724], ["Zn", 0.6806, 0.8449, 0.6713], ["O", 0.5828, 0.5549, 0.7129], ["Zn", 0.9817, 0.2459, 0.8383], ["Al", 0.5665, 0.6971, 0.7263], ["O", 0.1673, 0.3308, 0.5986], ["Al", 0.3041, 0.3168, 0.6145], ["O", 0.2233, 0.2199, 0.9094], ["O", 0.097, 0.4553, 0.7028], ["O", 0.5258, 0.8611, 0.6557], ["Al", 0.1357, 0.0746, 0.722], ["O", 0.6829, 0.3561, 0.7142], ["Zn", 0.7548, 0.3991, 0.9157], ["O", 0.8549, 0.1891, 0.9622], ["Zn", 0.8085, 0.009, 0.7285], ["O", 0.0728, 0.7917, 0.8035], ["O", 0.9953, 0.3412, 0.6536], ["O", 0.8405, 0.6643, 0.964], ["O", 0.0059, 0.8382, 0.6528], ["O", 0.486, 0.9814, 0.9607], ["Al", 0.0113, 0.3491, 0.9506], ["O", 0.7098, 0.8389, 0.7095], ["O", 0.2119, 0.61, 0.8081], ["Zn", 0.1821, 0.4488, 0.7907], ["Zn", 0.7014, 0.6965, 0.9487], ["Zn", 0.397, 0.2269, 0.9084], ["O", 0.8135, 0.4026, 0.8152], ["O", 0.8191, 0.1688, 0.7091], ["Zn", 0.7643, 0.5527, 0.7256], ["Zn", 0.3533, 0.7166, 0.6773], ["O", 0.5782, 0.5044, 0.8635], ["Zn", 0.888, 0.479, 0.851], ["O", 0.2324, 0.267, 0.6466], ["Zn", 0.0777, 0.794, 0.8446], ["Zn", 0.1668, 0.6552, 0.6205], ["O", 0.8732, 0.31, 0.8638], ["Zn", 0.6399, 0.6364, 0.618], ["Zn", 0.007, 0.0123, 0.6626], ["O", 0.9087, 0.5803, 0.9129], ["Zn", 0.5254, 0.3584, 0.9538], ["O", 0.6776, 0.3346, 0.6008]]}, "structure_after_r2scan": {"lattice_angstrom": [[9.567, 5.524, 0.0], [-9.567, 5.524, 0.0], [0.0, 0.0, 49.731]], "sites_fractional": [["Ga", 0.9982, 0.4995, 0.5641], ["Ga", 0.165, 0.8325, 0.5633], ["Ga", 0.9974, 0.999, 0.5644], ["Ga", 0.1637, 0.3327, 0.5622], ["Ga", 0.3302, 0.6658, 0.5645], ["Ga", 0.3303, 0.1677, 0.5624], ["Ga", 0.4924, 0.4941, 0.5653], ["Ga", 0.6631, 0.8297, 0.5644], ["Ga", 0.4974, 0.9996, 0.5636], ["Ga", 0.6646, 0.332, 0.5646], ["Ga", 0.8289, 0.6625, 0.5641], ["Ga", 0.8291, 0.164, 0.5639], ["N", 0.1641, 0.6659, 0.5512], ["N", 0.3312, 0.0001, 0.5509], ["N", 0.1627, 0.1643, 0.5504], ["N", 0.3318, 0.501, 0.551], ["N", 0.4983, 0.8332, 0.5516], ["N", 0.4988, 0.333, 0.5511], ["N", 0.6609, 0.6616, 0.5521], ["N", 0.8293, 0.9972, 0.5514], ["N", 0.6637, 0.1649, 0.5512], ["N", 0.8317, 0.4985, 0.5512], ["N", 0.9966, 0.8305, 0.5515], ["N", 0.9955, 0.3316, 0.5512], ["Ga", 0.1664, 0.6664, 0.512], ["Ga", 0.3333, 0.0001, 0.5117], ["Ga", 0.1658, 0.166, 0.5115], ["Ga", 0.3339, 0.5007, 0.512], ["Ga", 0.5, 0.8334, 0.5122], ["Ga", 0.5005, 0.334, 0.512], ["Ga", 0.6656, 0.6657, 0.5124], ["Ga", 0.8328, 0.9997, 0.5122], ["Ga", 0.6664, 0.1667, 0.512], ["Ga", 0.8333, 0.4999, 0.5121], ["Ga", 0.9994, 0.8329, 0.5122], ["Ga", 0.9991, 0.3332, 0.5119], ["N", 0.0, 0.5, 0.4991], ["N", 0.1667, 0.8333, 0.4991], ["N", 0.0, 0.0, 0.4991], ["N", 0.1667, 0.3333, 0.4991], ["N", 0.3333, 0.6667, 0.4991], ["N", 0.3333, 0.1667, 0.4991], ["N", 0.5, 0.5, 0.4991], ["N", 0.6667, 0.8333, 0.4991], ["N", 0.5, 0.0, 0.4991], ["N", 0.6667, 0.3333, 0.4991], ["N", 0.8333, 0.6667, 0.4991], ["N", 0.8333, 0.1667, 0.4991], ["Ga", 0.0, 0.5, 0.4597], ["Ga", 0.1667, 0.8333, 0.4597], ["Ga", 0.0, 0.0, 0.4597], ["Ga", 0.1667, 0.3333, 0.4597], ["Ga", 0.3333, 0.6667, 0.4597], ["Ga", 0.3333, 0.1667, 0.4597], ["Ga", 0.5, 0.5, 0.4597], ["Ga", 0.6667, 0.8333, 0.4597], ["Ga", 0.5, 0.0, 0.4597], ["Ga", 0.6667, 0.3333, 0.4597], ["Ga", 0.8333, 0.6667, 0.4597], ["Ga", 0.8333, 0.1667, 0.4597], ["N", 0.1667, 0.6667, 0.4469], ["N", 0.3333, 1.0, 0.4469], ["N", 0.1667, 0.1667, 0.4469], ["N", 0.3333, 0.5, 0.4469], ["N", 0.5, 0.8333, 0.4469], ["N", 0.5, 0.3333, 0.4469], ["N", 0.6667, 0.6667, 0.4469], ["N", 0.8333, 1.0, 0.4469], ["N", 0.6667, 0.1667, 0.4469], ["N", 0.8333, 0.5, 0.4469], ["N", 0.0, 0.8333, 0.4469], ["N", 1.0, 0.3333, 0.4469], ["Ga", 0.1667, 0.6667, 0.4075], ["Ga", 0.3333, 1.0, 0.4075], ["Ga", 0.1667, 0.1667, 0.4075], ["Ga", 0.3333, 0.5, 0.4075], ["Ga", 0.5, 0.8333, 0.4075], ["Ga", 0.5, 0.3333, 0.4075], ["Ga", 0.6667, 0.6667, 0.4075], ["Ga", 0.8333, 1.0, 0.4075], ["Ga", 0.6667, 0.1667, 0.4075], ["Ga", 0.8333, 0.5, 0.4075], ["Ga", 0.0, 0.8333, 0.4075], ["Ga", 1.0, 0.3333, 0.4075], ["N", 0.0, 0.5, 0.3946], ["N", 0.1667, 0.8333, 0.3946], ["N", 0.0, 0.0, 0.3946], ["N", 0.1667, 0.3333, 0.3946], ["N", 0.3333, 0.6667, 0.3946], ["N", 0.3333, 0.1667, 0.3946], ["N", 0.5, 0.5, 0.3946], ["N", 0.6667, 0.8333, 0.3946], ["N", 0.5, 0.0, 0.3946], ["N", 0.6667, 0.3333, 0.3946], ["N", 0.8333, 0.6667, 0.3946], ["N", 0.8333, 0.1667, 0.3946], ["Ga", 0.0, 0.5, 0.3553], ["Ga", 0.1667, 0.8333, 0.3553], ["Ga", 0.0, 0.0, 0.3553], ["Ga", 0.1667, 0.3333, 0.3553], ["Ga", 0.3333, 0.6667, 0.3553], ["Ga", 0.3333, 0.1667, 0.3553], ["Ga", 0.5, 0.5, 0.3553], ["Ga", 0.6667, 0.8333, 0.3553], ["Ga", 0.5, 0.0, 0.3553], ["Ga", 0.6667, 0.3333, 0.3553], ["Ga", 0.8333, 0.6667, 0.3553], ["Ga", 0.8333, 0.1667, 0.3553], ["N", 0.1667, 0.6667, 0.3424], ["N", 0.3333, 1.0, 0.3424], ["N", 0.1667, 0.1667, 0.3424], ["N", 0.3333, 0.5, 0.3424], ["N", 0.5, 0.8333, 0.3424], ["N", 0.5, 0.3333, 0.3424], ["N", 0.6667, 0.6667, 0.3424], ["N", 0.8333, 1.0, 0.3424], ["N", 0.6667, 0.1667, 0.3424], ["N", 0.8333, 0.5, 0.3424], ["N", 0.0, 0.8333, 0.3424], ["N", 1.0, 0.3333, 0.3424], ["H", 0.3333, 1.0, 0.3219], ["H", 0.1667, 0.1667, 0.3219], ["H", 0.3333, 0.5, 0.3219], ["H", 0.5, 0.8333, 0.3219], ["H", 0.6667, 0.6667, 0.3219], ["H", 0.6667, 0.1667, 0.3219], ["H", 0.8333, 0.5, 0.3219], ["H", 0.0, 0.8333, 0.3219], ["H", 1.0, 0.3333, 0.3219], ["Ga", 0.0033, 0.5014, 0.0012], ["Ga", 0.1676, 0.8331, 0.9986], ["Ga", 0.0026, 0.0019, 0.9989], ["Ga", 0.1696, 0.3346, 0.0012], ["Ga", 0.3353, 0.6696, 0.0012], ["Ga", 0.3371, 0.1698, 0.9992], ["Ga", 0.5068, 0.5063, 0.0018], ["Ga", 0.6702, 0.8372, 0.9996], ["Ga", 0.4985, 0.9969, 0.9988], ["Ga", 0.6742, 0.3335, 0.9999], ["Ga", 0.8366, 0.6679, 0.0005], ["Ga", 0.8372, 0.1675, 0.0008], ["N", 0.1684, 0.6686, 0.0135], ["N", 0.3344, 0.0011, 0.0118], ["N", 0.1701, 0.1684, 0.0128], ["N", 0.3362, 0.502, 0.0131], ["N", 0.5032, 0.8355, 0.0131], ["N", 0.5061, 0.3362, 0.0126], ["N", 0.672, 0.6722, 0.0136], ["N", 0.8374, 0.0024, 0.013], ["N", 0.667, 0.1627, 0.0123], ["N", 0.8363, 0.5002, 0.0134], ["N", 0.0047, 0.8368, 0.0123], ["N", 0.0026, 0.3338, 0.0136], ["Ga", 0.1667, 0.6674, 0.0523], ["Ga", 0.3333, 0.9999, 0.0514], ["Ga", 0.1669, 0.1664, 0.0519], ["Ga", 0.3336, 0.5004, 0.0524], ["Ga", 0.501, 0.8342, 0.0521], ["Ga", 0.5007, 0.3333, 0.0519], ["Ga", 0.6679, 0.668, 0.0524], ["Ga", 0.834, 0.0001, 0.052], ["Ga", 0.6662, 0.1656, 0.0518], ["Ga", 0.8334, 0.5, 0.0523], ["Ga", 0.0012, 0.8342, 0.0516], ["Ga", 0.0002, 0.3333, 0.0526], ["N", 0.0, 0.5, 0.0651], ["N", 0.1667, 0.8333, 0.0651], ["N", 0.0, 0.0, 0.0651], ["N", 0.1667, 0.3333, 0.0651], ["N", 0.3333, 0.6667, 0.0651], ["N", 0.3333, 0.1667, 0.0651], ["N", 0.5, 0.5, 0.0651], ["N", 0.6667, 0.8333, 0.0651], ["N", 0.5, 0.0, 0.0651], ["N", 0.6667, 0.3333, 0.0651], ["N", 0.8333, 0.6667, 0.0651], ["N", 0.8333, 0.1667, 0.0651], ["Ga", 0.0, 0.5, 0.1044], ["Ga", 0.1667, 0.8333, 0.1044], ["Ga", 0.0, 0.0, 0.1044], ["Ga", 0.1667, 0.3333, 0.1044], ["Ga", 0.3333, 0.6667, 0.1044], ["Ga", 0.3333, 0.1667, 0.1044], ["Ga", 0.5, 0.5, 0.1044], ["Ga", 0.6667, 0.8333, 0.1044], ["Ga", 0.5, 0.0, 0.1044], ["Ga", 0.6667, 0.3333, 0.1044], ["Ga", 0.8333, 0.6667, 0.1044], ["Ga", 0.8333, 0.1667, 0.1044], ["N", 0.1667, 0.6667, 0.1173], ["N", 0.3333, 1.0, 0.1173], ["N", 0.1667, 0.1667, 0.1173], ["N", 0.3333, 0.5, 0.1173], ["N", 0.5, 0.8333, 0.1173], ["N", 0.5, 0.3333, 0.1173], ["N", 0.6667, 0.6667, 0.1173], ["N", 0.8333, 1.0, 0.1173], ["N", 0.6667, 0.1667, 0.1173], ["N", 0.8333, 0.5, 0.1173], ["N", 0.0, 0.8333, 0.1173], ["N", 1.0, 0.3333, 0.1173], ["Ga", 0.1667, 0.6667, 0.1567], ["Ga", 0.3333, 1.0, 0.1567], ["Ga", 0.1667, 0.1667, 0.1567], ["Ga", 0.3333, 0.5, 0.1567], ["Ga", 0.5, 0.8333, 0.1567], ["Ga", 0.5, 0.3333, 0.1567], ["Ga", 0.6667, 0.6667, 0.1567], ["Ga", 0.8333, 1.0, 0.1567], ["Ga", 0.6667, 0.1667, 0.1567], ["Ga", 0.8333, 0.5, 0.1567], ["Ga", 0.0, 0.8333, 0.1567], ["Ga", 1.0, 0.3333, 0.1567], ["N", 0.0, 0.5, 0.1695], ["N", 0.1667, 0.8333, 0.1695], ["N", 0.0, 0.0, 0.1695], ["N", 0.1667, 0.3333, 0.1695], ["N", 0.3333, 0.6667, 0.1695], ["N", 0.3333, 0.1667, 0.1695], ["N", 0.5, 0.5, 0.1695], ["N", 0.6667, 0.8333, 0.1695], ["N", 0.5, 0.0, 0.1695], ["N", 0.6667, 0.3333, 0.1695], ["N", 0.8333, 0.6667, 0.1695], ["N", 0.8333, 0.1667, 0.1695], ["Ga", 0.0, 0.5, 0.2089], ["Ga", 0.1667, 0.8333, 0.2089], ["Ga", 0.0, 0.0, 0.2089], ["Ga", 0.1667, 0.3333, 0.2089], ["Ga", 0.3333, 0.6667, 0.2089], ["Ga", 0.3333, 0.1667, 0.2089], ["Ga", 0.5, 0.5, 0.2089], ["Ga", 0.6667, 0.8333, 0.2089], ["Ga", 0.5, 0.0, 0.2089], ["Ga", 0.6667, 0.3333, 0.2089], ["Ga", 0.8333, 0.6667, 0.2089], ["Ga", 0.8333, 0.1667, 0.2089], ["N", 0.1667, 0.6667, 0.2218], ["N", 0.3333, 1.0, 0.2218], ["N", 0.1667, 0.1667, 0.2218], ["N", 0.3333, 0.5, 0.2218], ["N", 0.5, 0.8333, 0.2218], ["N", 0.5, 0.3333, 0.2218], ["N", 0.6667, 0.6667, 0.2218], ["N", 0.8333, 1.0, 0.2218], ["N", 0.6667, 0.1667, 0.2218], ["N", 0.8333, 0.5, 0.2218], ["N", 0.0, 0.8333, 0.2218], ["N", 1.0, 0.3333, 0.2218], ["H", 0.3333, 1.0, 0.2423], ["H", 0.1667, 0.1667, 0.2423], ["H", 0.3333, 0.5, 0.2423], ["H", 0.5, 0.8333, 0.2423], ["H", 0.6667, 0.6667, 0.2423], ["H", 0.6667, 0.1667, 0.2423], ["H", 0.8333, 0.5, 0.2423], ["H", 0.0, 0.8333, 0.2423], ["H", 1.0, 0.3333, 0.2423], ["O", 0.5381, 0.0863, 0.8492], ["Zn", 0.1784, 0.3926, 0.6681], ["O", 0.8222, 0.6531, 0.6018], ["Zn", 0.5363, 0.9619, 0.7746], ["Al", 0.7182, 0.865, 0.8912], ["Zn", 0.2245, 0.8806, 0.8955], ["O", 0.0074, 0.024, 0.9622], ["O", 0.8661, 0.2836, 0.7603], ["Al", 0.8868, 0.2103, 0.8939], ["Zn", 0.1778, 0.8558, 0.6701], ["O", 0.15, 0.0449, 0.6864], ["O", 0.3529, 0.4369, 0.8103], ["O", 0.2025, 0.7165, 0.7467], ["O", 0.6672, 0.3115, 0.9629], ["Zn", 0.8521, 0.4312, 0.7788], ["O", 0.6792, 0.6668, 0.6561], ["O", 0.2397, 0.1067, 0.7866], ["Zn", 0.6536, 0.1412, 0.9473], ["O", 0.5498, 0.6575, 0.7612], ["Zn", 0.3289, 0.3581, 0.7532], ["O", 0.6877, 0.848, 0.9629], ["O", 0.3235, 0.1678, 0.6003], ["Zn", 0.101, 0.0802, 0.8796], ["Zn", 0.0015, 0.2893, 0.7302], ["Zn", 0.378, 0.1091, 0.8565], ["O", 0.4991, 0.0636, 0.7451], ["Zn", 0.8373, 0.1748, 0.6715], ["O", 0.6965, 0.6465, 0.8067], ["Zn", 0.6764, 0.3347, 0.6745], ["O", 0.8713, 0.5936, 0.7599], ["O", 0.3391, 0.8909, 0.6923], ["Zn", 0.487, 0.0068, 0.6681], ["Zn", 0.0492, 0.0032, 0.7694], ["Zn", 0.3973, 0.1495, 0.7609], ["Zn", 0.8633, 0.1329, 0.7845], ["O", 0.5162, 0.5229, 0.9642], ["Zn", 0.9912, 0.6451, 0.9473], ["O", 0.7756, 0.8378, 0.8597], ["Zn", 0.7005, 0.2001, 0.7337], ["O", 0.3762, 0.5278, 0.9124], ["O", 0.3402, 0.6792, 0.9642], ["Zn", 0.4973, 0.3316, 0.7164], ["O", 0.1121, 0.9248, 0.7404], ["Zn", 0.0072, 0.3233, 0.6164], ["O", 0.1744, 0.8082, 0.9616], ["Zn", 0.192, 0.3768, 0.894], ["O", 0.1788, 0.8556, 0.601], ["O", 0.4926, 0.3558, 0.7646], ["O", 0.6551, 0.8174, 0.6022], ["O", 0.9312, 0.6386, 0.7028], ["O", 0.7192, 0.1988, 0.9098], ["Zn", 0.3799, 0.4128, 0.8506], ["O", 0.8877, 0.9029, 0.7889], ["Zn", 0.8451, 0.6648, 0.6706], ["O", 0.2904, 0.5263, 0.8639], ["O", 0.0172, 0.3352, 0.9159], ["Al", 0.3299, 0.8171, 0.9482], ["O", 0.3955, 0.064, 0.8954], ["O", 0.4169, 0.7086, 0.7174], ["Zn", 0.2343, 0.9603, 0.8076], ["Zn", 0.6919, 0.804, 0.7815], ["O", 0.8403, 0.0057, 0.6556], ["Zn", 0.5326, 0.509, 0.7887], ["O", 0.4689, 0.4697, 0.6029], ["O", 0.4969, 0.3294, 0.6747], ["O", 0.5578, 0.8623, 0.8865], ["O", 0.7181, 0.7232, 0.9093], ["Zn", 0.5072, 0.5121, 0.6743], ["Zn", 0.2294, 0.5697, 0.7296], ["O", 0.7054, 0.9782, 0.764], ["O", 0.334, 0.0227, 0.6471], ["Zn", 0.379, 0.684, 0.8919], ["O", 0.0146, 0.1054, 0.7348], ["O", 0.5683, 0.3816, 0.9153], ["O", 0.2962, 0.7789, 0.9136], ["O", 0.825, 0.1587, 0.6017], ["Zn", 0.0384, 0.7287, 0.7353], ["Zn", 0.4307, 0.9007, 0.8318], ["O", 0.1628, 0.3475, 0.9631], ["O", 0.0028, 0.4869, 0.9642], ["O", 0.3427, 0.1976, 0.9625], ["Zn", 0.8251, 0.9909, 0.6167], ["O", 0.4818, 0.0098, 0.6015], ["Zn", 0.5602, 0.0414, 0.8887], ["Zn", 0.5478, 0.5344, 0.8996], ["Zn", 0.8873, 0.7135, 0.8942], ["Zn", 0.3192, 0.1748, 0.6661], ["Zn", 0.8415, 0.0063, 0.9454], ["O", 0.8282, 0.0291, 0.9067], ["O", 0.0502, 0.2325, 0.804], ["Zn", 0.881, 0.7166, 0.7909], ["O", 0.7756, 0.0835, 0.8206], ["O", 0.0638, 0.8895, 0.8843], ["O", 0.0043, 0.4993, 0.6018], ["Al", 0.3286, 0.0164, 0.6127], ["O", 0.5068, 0.7862, 0.8218], ["O", 0.1668, 0.6725, 0.6586], ["O", 0.9797, 0.9814, 0.6009], ["Zn", 0.7143, 0.645, 0.8449], ["Zn", 0.1946, 0.7213, 0.7858], ["Zn", 0.4889, 0.8114, 0.6197], ["O", 0.8352, 0.4897, 0.6566], ["O", 0.3604, 0.547, 0.6667], ["Zn", 0.3681, 0.8737, 0.7294], ["Zn", 0.6952, 0.897, 0.8335], ["O", 0.2714, 0.1976, 0.8498], ["Zn", 0.3401, 0.6075, 0.8276], ["O", 0.2609, 0.9025, 0.8457], ["Zn", 0.7051, 0.2078, 0.8314], ["O", 0.3732, 0.9129, 0.7935], ["O", 0.8856, 0.6349, 0.8566], ["Zn", 0.9929, 0.8258, 0.6151], ["O", 0.3088, 0.207, 0.7282], ["Zn", 0.0025, 0.5179, 0.679], ["Zn", 0.3466, 0.5207, 0.9498], ["Zn", 0.6613, 0.169, 0.6185], ["Zn", 0.2235, 0.2278, 0.8129], ["Zn", 0.1708, 0.1718, 0.9466], ["Zn", 0.8312, 0.4886, 0.6185], ["O", 0.3275, 0.6833, 0.601], ["O", 0.6611, 0.1658, 0.6572], ["O", 0.193, 0.4083, 0.7523], ["O", 0.0256, 0.2006, 0.8727], ["Zn", 0.676, 0.8342, 0.6719], ["O", 0.5777, 0.5413, 0.7134], ["Zn", 0.9603, 0.2177, 0.8385], ["Al", 0.5599, 0.6835, 0.7265], ["O", 0.1684, 0.3285, 0.5988], ["Al", 0.3059, 0.3157, 0.6147], ["O", 0.2177, 0.2133, 0.9091], ["O", 0.0933, 0.4436, 0.703], ["O", 0.5238, 0.8544, 0.6562], ["Al", 0.1416, 0.0675, 0.7207], ["O", 0.6794, 0.3421, 0.7148], ["Zn", 0.7509, 0.3914, 0.915], ["O", 0.8517, 0.1847, 0.9625], ["Zn", 0.8067, 0.9961, 0.7285], ["O", 0.0655, 0.7766, 0.8048], ["O", 0.9935, 0.3319, 0.6539], ["O", 0.8391, 0.6613, 0.9641], ["O", 0.0031, 0.8284, 0.6531], ["O", 0.4825, 0.9771, 0.9607], ["Al", 0.0066, 0.3438, 0.9505], ["O", 0.7053, 0.8244, 0.71], ["O", 0.1747, 0.5754, 0.8081], ["Zn", 0.1589, 0.4212, 0.7899], ["Zn", 0.6977, 0.6904, 0.9487], ["Zn", 0.3918, 0.2202, 0.9091], ["O", 0.7967, 0.3851, 0.8147], ["O", 0.8144, 0.1557, 0.7095], ["Zn", 0.7598, 0.539, 0.7263], ["Zn", 0.3522, 0.7106, 0.6782], ["O", 0.5636, 0.4943, 0.863], ["Zn", 0.8744, 0.4633, 0.8499], ["O", 0.2364, 0.2665, 0.6467], ["Zn", 0.0608, 0.7819, 0.8452], ["Zn", 0.1671, 0.6504, 0.6213], ["O", 0.8598, 0.2941, 0.8633], ["Zn", 0.6412, 0.6341, 0.6183], ["Zn", 0.0021, 0.0003, 0.6633], ["O", 0.9047, 0.5727, 0.9132], ["Zn", 0.5251, 0.3569, 0.9536], ["O", 0.6778, 0.3312, 0.6011]]}, "definitions": "The barrier for holes is the channel's valence edge less the insulator's, and that for electrons is the insulator's conduction edge less the channel's. By our own rule, the glass's valence edge passes over one filled level for every 20 anions, which in oxides usually puts it 0.2 to 0.7 eV under the highest, and with nitrogen can put it further. Its conduction edge passes over up to as many empty levels that are spread over fewer than ten atoms.", "run_times": ["r²SCAN and HSE06 on the channel's crystal (4 atoms): 11 s on 16 vCPUs (Intel Xeon).", "melt, quench and vibrations of the glass with PET-MAD, 6 runs (131 atoms): 2,830 to 7,394 s each on 4 vCPUs (AMD EPYC).", "r²SCAN relaxation of the glass in the DFT code, 6 runs (131 atoms): 247 to 919 s each on 16 vCPUs (AMD EPYC).", "levels of the glass in the DFT code, once with HSE06 and twice with dielectric-dependent PBE0, 6 runs (131 atoms): 426 to 666 s each on 16 vCPUs (AMD EPYC).", "melt and quench of the insulator on the channel with PET-MAD, 10 runs (331 atoms): 1,377 to 3,104 s each on 16 vCPUs (AMD EPYC).", "r²SCAN relaxation of the stack in the DFT code, 10 runs (421 atoms): 459 to 1,028 s each on 16 vCPUs (AMD EPYC, Intel Xeon)."]}